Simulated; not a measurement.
{"formula": "Li3DySb2", "space_group": "P-3m1", "property": "Seebeck coefficient against doping and temperature", "of": {"carriers": "holes"}, "method": {"name": "Boltzmann equation at a constant relaxation time, on r²SCAN's bands with spin–orbit coupling", "program": "VASP 6.6.1 and BoltzTraP2 26.3.1", "known_error": "In our tests on six undoped semimetals at 300 K, it had the wrong sign in four, and missed the measured coefficients by 9 to 177 μV/K. In later tests with our DFT code on ScAs and WSi₂, whose bands overlap by over 1 eV, it had the right signs, and missed their small coefficients by up to 7 μV/K. Our only test on a doped crystal whose bands overlap by over 0.1 eV in r²SCAN was Cu₃SbSe₄, which is really a semiconductor, and there it missed measured coefficients by up to 340 μV/K."}, "notes": ["The bands are VASP's, with its own PAW files, since our DFT code can't give spin–orbit coupling with the PAW files that we made to hold 4f in the core. So their gap without the coupling can differ from the ground state's.", "BoltzTraP2 interpolated the bands from 316 k-points that symmetry leaves distinct, and misses further points near the edges by about 1 meV.", "Each mass is that of one parabolic band with as many holes and the same conductivity or Seebeck coefficient. Those are of the holes alone, and count the undoped crystal's own among them.", "The values without an axis are for grains of all orientations side by side.", "While one sign of carrier conducts, the coefficient depends on how the relaxation time changes with energy, and not on its length. The second set of values has scattering in proportion to the density of states, which in doped crystals missed measurements by more, nearly always falling short, and sometimes had the wrong sign. Among undoped semimetals it had the measured sign in CoSi, NbP, NbAs, TaAs and ScAs, but on r²SCAN's bands not in Fe₂VAl.", "Doping only moves the Fermi level in the static crystal's bands, which is crude at 10²¹ per cm³. Phonon drag and polarons are left out, and whether the crystal can be so doped or so heated isn't calculated.", "The remaining notes are on the crystal's structure and ground state.", "Dy is calculated as trivalent, with its 4f electrons held in the core, so their moment and levels are left out. Its PAW file is pslibrary's, regenerated with an added f projector that was set by agreement with VASP.", "The ground state's values with spin–orbit coupling are our DFT code's without it, plus the changes that VASP finds in r²SCAN, since our DFT code can't add it with our PAW files that hold 4f electrons in the core."], "caution": "Some of these results are doubtful; see the notes after them.", "values": {"net_doping_per_cm3": [1e+18, 1e+19, 1e+20, 1e+21], "seebeck_coefficient_microvolt_per_K": {"300 K": [-35, -16, 45, null], "600 K": [-33, -19, 69, null], "900 K": [-30, -21, 57, null]}, "seebeck_coefficient_with_scattering_by_density_of_states_microvolt_per_K": {"300 K": [62, 63, 15, null], "600 K": [57, 57, 35, null], "900 K": [52, 52, 44, null]}, "seebeck_coefficient_by_axis_microvolt_per_K": {"a": {"300 K": [-102, -84, 56, null], "600 K": [-109, -95, 70, null], "900 K": [-101, -90, 32, null]}, "c": {"300 K": [34, 43, 39, null], "600 K": [55, 60, 68, null], "900 K": [66, 69, 81, null]}}, "conductivity_over_relaxation_time_1e18_per_ohm_m_s": {"300 K": [4.6, 4.5, 9.8, null], "600 K": [7.5, 7.4, 10, null], "900 K": [11, 11, 13, null]}, "conductivity_over_relaxation_time_by_axis_1e18_per_ohm_m_s": {"a": {"300 K": [3.5, 3.1, 5.3, null], "600 K": [6.0, 5.7, 6.4, null], "900 K": [9.8, 9.5, 9.4, null]}, "c": {"300 K": [6.8, 7.2, 19, null], "600 K": [10, 11, 18, null], "900 K": [14, 15, 20, null]}}, "undoped_seebeck_coefficient_microvolt_per_K": {"300 K": -37, "600 K": -34, "900 K": -31}, "undoped_seebeck_coefficient_with_scattering_by_density_of_states_microvolt_per_K": {"300 K": 62, "600 K": 57, "900 K": 52}, "undoped_seebeck_coefficient_by_axis_microvolt_per_K": {"a": {"300 K": -103, "600 K": -111, "900 K": -102}, "c": {"300 K": 33, "600 K": 54, "900 K": 66}}, "undoped_conductivity_over_relaxation_time_1e18_per_ohm_m_s": {"300 K": 4.6, "600 K": 7.5, "900 K": 11}, "undoped_conductivity_over_relaxation_time_by_axis_1e18_per_ohm_m_s": {"a": {"300 K": 3.6, "600 K": 6.0, "900 K": 9.8}, "c": {"300 K": 6.8, "600 K": 10, "900 K": 14}}, "undoped_carriers_of_each_sign_per_cm3": {"300 K": 2.3e+19, "600 K": 4.1e+19, "900 K": 6.9e+19}, "fermi_level_below_the_valence_band_top_eV": {"300 K": [0.1, 0.11, 0.25, null], "600 K": [0.13, 0.14, 0.24, null], "900 K": [0.16, 0.16, 0.24, null]}, "conductivity_mass_in_electron_masses": {"300 K": [0.24, 0.25, 0.29, null], "600 K": [0.27, 0.27, 0.3, null], "900 K": [0.3, 0.3, 0.32, null]}, "seebeck_mass_in_electron_masses": {"300 K": [0.28, 0.29, 0.33, null], "600 K": [0.32, 0.32, 0.36, null], "900 K": [0.36, 0.37, 0.4, null]}, "highest_power_factor_over_relaxation_time_1e10_W_per_m_K2_s": {"300 K": 2.5, "600 K": 9.4, "900 K": 21}, "doping_at_that_power_factor_per_cm3": {"300 K": 2e+20, "600 K": 7e+20, "900 K": 7e+20}, "seebeck_coefficient_at_that_power_factor_microvolt_per_K": {"300 K": 35, "600 K": 44, "900 K": 65}, "overlap_of_these_bands_eV": 0.11}, "structure": {"cell": {"a": 4.527, "c": 7.172}, "sites": [["Li", "1a", 0, 0, 0], ["Li", "2d", "1/3", "2/3", 0.1475], ["Dy", "1b", 0, 0, 0.5], ["Sb", "2d", "1/3", "2/3", 0.7479]], "relaxed_in": "r²SCAN", "starting_structure": "a calculated one from the Materials Project"}, "ground_state": {"method": "r²SCAN", "program": "our DFT code", "energy_above_hull_meV_per_atom": 0, "magnetic_order_without_4f_moments": "none"}, "notes_on_the_results": {"notes": ["The undoped crystal's own electrons and holes change the coefficient by 10 μV/K or more up to 10¹⁹ per cm³ at 300 K, up to 10²⁰ at 600 K and up to 10²⁰ at 900 K, and the second set's often at heavier doping and lower temperature too. Those values, of which some even have their sign reversed, hang on the overlap, and on giving electrons and holes the same relaxation time. r²SCAN can close a real gap. In our DFT code and without spin–orbit coupling, HSE06 gives these bands a gap of 0.12 eV.", "The bands have an overlap of 0.11 eV, against a gap or overlap of under 0.05 eV without spin–orbit coupling. A narrow gap or an overlap can change much with the method, and these results with it. The 4f electrons of Dy are held in the core. That leaves out their moments, which would scatter the carriers, and their levels, which may lie in the gap and trap them.", "Within 0.3 eV of their top, the valence bands have maxima at Γ (one valley) and at Γ (one valley, 0.29 eV lower).", "If the real crystal has a gap, even HSE06 may leave it too narrow or closed, since the structure was relaxed without one, which can move the bonds that set it.", "The undoped values hang on the overlap, and the coefficient above all on the assumption that electrons and holes have the same relaxation time. At 300, 600 and 900 K the two sets disagree even in its sign, so the bands alone don't settle it.", "A null Seebeck coefficient at one doping is where the Fermi level would lie over 0.5 eV beyond the overlap, which wasn't calculated.", "The highest power factor is sought among the dopings of 10¹⁷ to 10²¹ per cm³ that give the coefficient the carriers' own sign, and leave the Fermi level within 0.5 eV of the overlap. At 600 and 900 K it is still rising at one of those limits. At 300, 600 and 900 K its coefficient is under 100 μV/K in size, so the carriers' own conduction of heat would leave a poor thermoelectric.", "The remaining notes are on the crystal's structure and ground state.", "The ground state's bands, in r²SCAN, touch or overlap only slightly, and that functional can close a real gap."]}, "run_times": {"this_property": ["VASP, r²SCAN single point, 3 runs (6 atoms): from 57 s (48 k-points, light settings) to 3.9 min (450 k-points) on 4 vCPUs (AMD EPYC), summing to 7.3 min.", "VASP, r²SCAN single point with band energies (6 atoms, 240 k-points, bands at 466 k-points): 19 min on 4 vCPUs (AMD EPYC).", "VASP, r²SCAN+SOC single point with band energies, 4 runs (6 atoms, 196 k-points): from 7.7 min (bands at 50 k-points) to 16 min (bands at 156 k-points) on 16 vCPUs, summing to 43 min.", "BoltzTraP2, band interpolation and Boltzmann transport (6 atoms, 6 bands, 316 irreducible k-points): 34 s on 4 vCPUs (AMD EPYC).", "BoltzTraP2, band interpolation and search for valleys (6 atoms, 6 bands, 316 irreducible k-points): 26 s on 4 vCPUs (AMD EPYC).", "Together these used 13 vCPU-hours."]}}